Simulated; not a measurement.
{"formula": "Cs2YbCl4", "space_group": "I4/mmm", "property": "Seebeck coefficient against doping and temperature", "of": {"carriers": "holes"}, "method": {"name": "Boltzmann equation at a constant relaxation time, on r²SCAN's bands with spin–orbit coupling and without rVV10", "program": "The DFT code and BoltzTraP2 26.3.1", "known_error": "In our tests on 18 doped crystals with gaps under 1 eV in r²SCAN, it missed 76 measured coefficients by 24 μV/K in the median, and nine in ten by under 100. Our checks add no k-points between the lines that a note describes, so a value can occasionally be off by several times what they show, above all where many bands cross near an edge, as in a supercell."}, "notes": ["The undoped values hang on the gap, and the coefficient above all on the assumption that electrons and holes have the same relaxation time.", "Each mass is that of one parabolic band with as many holes and the same conductivity or Seebeck coefficient. Those are of the holes alone, and count the undoped crystal's own among them.", "While one sign of carrier conducts, the coefficient depends on how the relaxation time changes with energy, and not on its length. The second set of values has scattering in proportion to the density of states, which in doped crystals missed measurements by more, nearly always falling short, and sometimes had the wrong sign.", "Doping only moves the Fermi level in the static crystal's bands, which is crude at 10²¹ per cm³. Phonon drag and polarons are left out, and whether the crystal can be so doped or so heated isn't calculated.", "The remaining notes are on the crystal's structure and ground state.", "r²SCAN binds trivalent Yb too weakly, by about 0.6 eV for each Yb atom beyond its usual error, and divalent YbCl₂ by 0.4, in our tests against measurement.", "r²SCAN puts ytterbium's filled 4f states too high, so the real gap may be much wider than r²SCAN's.", "The ground state's two gaps alone don't show whether spin–orbit coupling has inverted the bands.", "With spin–orbit coupling a gap in r²SCAN+rVV10 is usually too narrow, unless the bands are inverted, so it needn't be nearer the real one than the gap without."], "caution": "Some of these results are doubtful; see the notes after them.", "structure": {"cell": {"a": 5.325, "c": 17.134}, "sites": [["Cs", "4e", 0, 0, 0.3571], ["Yb", "2a", 0, 0, 0], ["Cl", "4c", 0, 0.5, 0], ["Cl", "4e", 0, 0, 0.1585]], "relaxed_in": "r²SCAN+rVV10", "starting_structure": "a calculated one from the Materials Project"}, "values": {"net_doping_per_cm3": [1e+18, 1e+19, 1e+20, 1e+21], "seebeck_coefficient_microvolt_per_K": {"300 K": [-464, 466, 448, 251], "600 K": [-236, -251, -274, 212], "900 K": [-195, -198, -224, -189]}, "seebeck_coefficient_with_scattering_by_density_of_states_microvolt_per_K": {"300 K": [-526, -693, null, 225], "600 K": [-186, -204, -311, -476], "900 K": [-119, -122, -155, -292]}, "seebeck_coefficient_by_axis_microvolt_per_K": {"a": {"300 K": [-422, 517, 449, 251], "600 K": [-237, -250, -242, 232], "900 K": [-203, -206, -230, -147]}, "c": {"300 K": [null, null, 322, 196], "600 K": [-234, -251, -359, -423], "900 K": [-173, -176, -209, -344]}}, "conductivity_over_relaxation_time_1e18_per_ohm_m_s": {"300 K": [0.0078, 0.0062, 0.053, 0.5], "600 K": [1.1, 0.86, 0.26, 0.29], "900 K": [4.2, 4.0, 2.6, 0.66]}, "conductivity_over_relaxation_time_by_axis_1e18_per_ohm_m_s": {"a": {"300 K": [0.0083, 0.0088, 0.079, 0.75], "600 K": [1.1, 0.9, 0.28, 0.42], "900 K": [4.5, 4.3, 2.8, 0.79]}, "c": {"300 K": [null, null, 0.0014, 0.011], "600 K": [0.96, 0.77, 0.21, 0.027], "900 K": [3.4, 3.3, 2.2, 0.42]}}, "undoped_seebeck_coefficient_microvolt_per_K": {"300 K": -462, "600 K": -234, "900 K": -195}, "undoped_seebeck_coefficient_with_scattering_by_density_of_states_microvolt_per_K": {"300 K": -427, "600 K": -184, "900 K": -118}, "undoped_seebeck_coefficient_by_axis_microvolt_per_K": {"a": {"300 K": -457, "600 K": -235, "900 K": -203}, "c": {"300 K": null, "600 K": -232, "900 K": -173}}, "undoped_conductivity_over_relaxation_time_1e18_per_ohm_m_s": {"300 K": 0.023, "600 K": 1.1, "900 K": 4.2}, "undoped_conductivity_over_relaxation_time_by_axis_1e18_per_ohm_m_s": {"a": {"300 K": 0.024, "600 K": 1.1, "900 K": 4.5}, "c": {"300 K": null, "600 K": 0.98, "900 K": 3.5}}, "undoped_carriers_of_each_sign_per_cm3": {"300 K": 3.5e+17, "600 K": 1.8e+19, "900 K": 7.4e+19}, "fermi_level_below_the_valence_band_top_eV": {"300 K": [-0.21, -0.15, -0.09, -0.03], "600 K": [-0.32, -0.31, -0.23, -0.11], "900 K": [-0.4, -0.4, -0.35, -0.2]}, "conductivity_mass_in_electron_masses": {"300 K": [53, 53, 53, 56], "600 K": [100, 100, 100, 110], "900 K": [150, 150, 150, 160]}, "seebeck_mass_in_electron_masses": {"300 K": [16, 15, 15, 15], "600 K": [10, 10, 10, 9.6], "900 K": [7.1, 7.1, 7.1, 6.9]}, "highest_power_factor_over_relaxation_time_1e10_W_per_m_K2_s": {"300 K": 3.2, "600 K": 1.3}, "doping_at_that_power_factor_per_cm3": {"300 K": 1e+21, "600 K": 1e+21}, "seebeck_coefficient_at_that_power_factor_microvolt_per_K": {"300 K": 251, "600 K": 212}, "gap_of_these_bands_eV": 0.32}, "ground_state": {"method": "r²SCAN+rVV10", "program": "dft", "energy_above_hull_meV_per_atom": 6, "magnetic_order": "none"}, "notes_on_the_results": {"notes": ["Those differ slightly, which adds to the error of any difference between the runs, and can by itself fail a check.", "The undoped crystal's own electrons and holes change the coefficient by 10 μV/K or more up to 10¹⁹ per cm³ at 300 K, up to 10²¹ at 600 K and up to 10²¹ at 900 K, and the second set's often at heavier doping and lower temperature too. Those values, of which some even have their sign reversed, hang on the gap, and on giving electrons and holes the same relaxation time. r²SCAN usually makes a gap too narrow.", "The holes are so heavy that they may hop rather than move in bands, which the calculation assumes.", "The bands have a gap of 0.32 eV, against a gap of 0.83 eV without spin–orbit coupling. Without spin–orbit coupling the ground state has a narrower gap, of 0.70 eV, but these bands' own was kept. r²SCAN puts empty f bands too low and filled ones too high, so these results would be unreliable if the narrow f bands of Yb lay near a band edge, which this calculation doesn't tell.", "Within 0.3 eV of their top, the valence bands have maxima at Γ (one valley), at Γ (one valley, shared by 2 bands, 0.03 eV lower) and at Γ (one valley, 0.07 eV lower).", "The holes are so heavy that their band is probably the f band of Yb, so these values are unreliable.", "The sums count the calculated bands' states within 1.2 eV of the band edges, with BoltzTraP2's limit on the Fermi function's argument (fd._FD_XMAX) set to 60. For the second set, our script finds the mean squared velocity at each energy in bins of 0.005 meV, on up to eight randomly shifted k-meshes.", "BoltzTraP2 interpolated the bands from 164 k-points that symmetry leaves distinct, and misses further points near the edges by about 1 meV. The crystal's lattice planes lie up to 8.6 Å apart, so each k-point near a band edge was put on a line of 12 across the zone, at right angles to those planes. As a check, the sums were repeated with lines of half as many, and with a Fourier series that is smoother from one line to the next, each time with other random shifts. That changes the given tables of Seebeck coefficients and conductivities by 4% or less, with a coefficient's size taken as at least 86 μV/K and at most 500. Any that it changes by over 5%, or doesn't give, is null, as is an axis's coefficient wherever its conductivity is. So is any mass or power factor that rests on one, or itself changes by over 10%, or whose best doping isn't settled.", "The values without an axis are for grains of all orientations side by side. It can conduct under 5% as well along c as it does at best, so the coefficient there is of little use, and a few carriers of the other sign can set it.", "The highest power factor is sought among the dopings of 10¹⁷ to 10²¹ per cm³ that give the coefficient the carriers' own sign, and leave the Fermi level within 0.5 eV of the gap. At 300 and 600 K it is still rising at one of those limits. At 900 K there is no such doping."]}, "run_times": {"this_property": ["r²SCAN single point, 2 runs (7 atoms): 5 s (36 k-points) and 7 s (147 k-points) on 4 vCPUs (AMD EPYC).", "r²SCAN single point with band energies, 2 runs (7 atoms, 100 k-points): 7 s (bands at 3 k-points) and 13 s (bands at 60 k-points) on 4 vCPUs (AMD EPYC).", "r²SCAN+SOC single point with band energies, 3 runs (7 atoms, 72 k-points): from 14 s (bands at 20 k-points) to 24 s (bands at 43 k-points) on 16 vCPUs (Intel Xeon), summing to 55 s.", "r²SCAN+SOC single point with band energies (7 atoms, 72 k-points, bands at 112 k-points): 7.8 min on 4 vCPUs (Intel Xeon).", "BoltzTraP2, band interpolation and Boltzmann transport, 3 runs (7 atoms, 9 bands): from 12 s (116 irreducible k-points) to 15 s (164 irreducible k-points) on 4 vCPUs (AMD EPYC), summing to 40 s.", "BoltzTraP2, band interpolation and search for valleys (7 atoms, 9 bands, 58 irreducible k-points): 2 s on 4 vCPUs (AMD EPYC).", "Together these used 51 vCPU-minutes."]}}